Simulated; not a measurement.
{"formula": "Y5Al4", "space_group": "C2/m", "property": "surface energy and work function", "of": {"face": "(0 1 0)", "termination": "Y5Al4, with Y5Al4 at 2.30 Å beneath it as cut"}, "method": {"name": "r²SCAN on a slab", "program": "dft", "known_error": "In our r²SCAN tests on four faces of Fe and Ni, work functions were 0.25 to 1.0 eV too low, and Fe's mean surface energy matched measurement; other magnets' are untested."}, "notes": ["The slab was started in the crystal's magnetic order, and no other was tried at the face.", "The surface stress is rough: in our test on one face of a metal, it went from 0.8 to 1.9 N/m with the mesh and the thickness.", "The cut breaks 23.4 Y–Al (3.04 to 3.26 Å) and 5.8 Y–Y (3.51 to 3.92 Å) bonds per nm², for the two new faces together.", "The slab is bare and stoichiometric. A learned potential (PET-OMat) chose its cut and starting positions, from which r²SCAN relaxed it. A reconstruction may have been missed, and no other thickness was tried."], "caution": "The crystal's structure or ground state is in some doubt; see the notes after the results.", "structure": {"cell": {"a": 10.913, "b": 4.598, "c": 10.236, "beta": 113.28}, "sites": [["Y", "2a", 0, 0, 0], ["Y", "4i", 0.0981, 0, 0.3927], ["Y", "4i", 0.2455, 0, 0.823], ["Al", "4i", 0.3846, 0, 0.3881], ["Al", "4i", 0.4459, 0, 0.1639]], "relaxed_in": "r²SCAN", "starting_structure": "a calculated one from the Alexandria database", "slab": {"atoms": 45, "thickness_A": 11.5, "surface_cell": {"a": 10.24, "b": 10.91, "gamma": 113.3}}}, "values": {"surface_energy_J_per_m2": 1.3, "work_function_eV": 3.37, "tensile_surface_stress_averaged_over_directions_N_per_m": 0.6, "outer_atoms_move_out_from_slab_middle_A": {"Y": {"least": -0.23, "greatest": 0.02}, "Al": -0.16}}, "ground_state": {"method": "r²SCAN", "program": "dft", "energy_above_hull_meV_per_atom": 20, "magnetic_order": "ferromagnetic"}, "notes_on_the_results": {"notes": ["The remaining notes are on the crystal's structure and ground state.", "DFT often gives a metal weak moments that the real one lacks, so this one's may not be real."]}, "run_times": {"this_property": ["The learned potential PET-OMat, first guess at the structure, which DFT may not use (9 atoms): 10 s on 4 vCPUs (AMD EPYC).", "The learned potential PET-OMat, screening and relaxations of candidate slabs, 3 runs (at most 96 atoms): from 31 s (1 face) to 4.0 min (15 faces) on 16 vCPUs (AMD EPYC), summing to 5.3 min.", "r²SCAN relaxation in a fixed cell, 4 runs (spin-polarised, cell with vacuum): from 2.9 min (18 atoms, 64 k-points, 4 steps) to 5.3 min (45 atoms, 16 k-points, 5 steps) on 16 vCPUs (Intel Xeon), summing to 18 min.", "r²SCAN single point, 8 runs (spin-polarised): from 2.1 min (9 atoms, 936 k-points) to 7.7 min (36 atoms, 60 k-points, cell with vacuum) on 16 vCPUs (Intel Xeon), summing to 36 min.", "Together these used 16 vCPU-hours.", "These runs were for 4 cuts of its faces together."]}}